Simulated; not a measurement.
{"formula": "CsFeTiSe3", "space_group": "P2_1/m", "property": "band gap", "method": {"name": "HSE06, without phonons or spin–orbit coupling", "program": "dft", "known_error": "In our tests on 44 magnetic insulators of 3d metals, HSE06 missed the measured gap, mostly an edge of absorption, by 0.7 eV on average, and was usually too wide."}, "notes": ["The least direct gap is taken within one spin.", "HSE06's band edges were sought on its k-mesh, at points where the ground state's bands lie at or near their edges, and where its own levels pointed to a narrower gap. So a place that symmetry doesn't fix is usually taken from those bands, and is only rough.", "HSE06 can open a false gap in a magnetic chalcogenide, pnictide or intermetallic compound of V, Cr, Fe, Co or Ni that is really a metal, or make a real gap far too wide: in one of our tests three times the measured one.", "Coordinates of k are in the reciprocal axes of the conventional cell.", "The remaining notes are on the crystal's structure and ground state.", "Without a U, r²SCAN+rVV10 can turn an insulating sulfide or selenide with moments into a metal, as r²SCAN did GaV₄S₈ in our tests, though most such metals had no gap in HSE06 either.", "r²SCAN+rVV10 can give a metal moments that are too large, or that the real one lacks, and can choose the wrong order.", "r²SCAN puts the magnetic metals Cr, Fe and Co too low in energy beside many of their compounds, so this crystal's energy above the hull may be too high."], "caution": "Some of these results are doubtful; see the notes after them.", "structure": {"cell": {"a": 9.271, "b": 3.788, "c": 10.038, "beta": 118.02}, "sites": [["Cs", "2e", 0.0262, 0.25, 0.2544], ["Fe", "2e", 0.5211, 0.25, 0.5951], ["Ti", "2e", 0.4759, 0.25, 0.1405], ["Se", "2e", 0.33, 0.25, 0.8546], ["Se", "2e", 0.668, 0.25, 0.4417], ["Se", "2e", 0.7199, 0.25, 0.8571]], "relaxed_in": "r²SCAN+rVV10", "starting_structure": "a calculated one from the Alexandria database"}, "values": {"band_gap_eV": 0.96, "gap_type": "indirect", "valence_top_at": "Γ", "conduction_bottom_at": "near k = (0.28, 0, 0.28)", "least_direct_gap_eV": 0.99, "least_direct_gap_at": "near k = (0.17, 0, 0.28)"}, "ground_state": {"method": "r²SCAN+rVV10", "program": "dft", "energy_above_hull_meV_per_atom": 31, "band_gap_eV": 0.0, "magnetic_order": "ferrimagnetic", "kind_of_order_is_decided_in_this_method": false}, "notes_on_the_results": {"notes": ["Both edges belong to the minority spin.", "HSE06's state is the lower of two that were found with the d or f orbitals filled differently, by 15 meV per atom.", "The structure was relaxed as a metal's, since r²SCAN+rVV10 leaves it no gap.", "The remaining notes are on the crystal's structure and ground state.", "The magnetic order is undecided, since the lowest states are too close to rank with confidence."]}, "run_times": {"this_property": ["HSE06 single point with band energies (12 atoms, 63 k-points, bands at 12 k-points, spin-polarised): 3.4 min on 16 vCPUs (Intel Xeon).", "HSE06 single point with band energies, 4 runs (12 atoms, 63 k-points, spin-polarised): from 2.0 min (bands at 12 k-points) to 5.1 min (bands at 21 k-points) on 32 vCPUs (Intel Xeon), summing to 14 min.", "PBEsol+U single point, 2 runs (12 atoms, 12 k-points, spin-polarised): 15 to 22 s each on 4 vCPUs (Intel Xeon).", "PBEsol+U search for the lowest filling of the orbitals (12 atoms, 12 k-points, spin-polarised, light settings): 4.6 min on 4 vCPUs (Intel Xeon).", "Together these used 8.5 vCPU-hours."]}}